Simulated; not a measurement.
{"series": "Hyperfine couplings: oxygen vacancies in amorphous Ga–Zn oxides", "what_changes": "Zn's share of the cations, and the rate of cooling where the members' names differ in it", "about": "These values are gathered from the members' own records, and the series may have further members that aren't given here. A pair of members is compared in the methods that have both. The methods disagree on it if two put it in opposite orders, each by more than any stated margin, and it's otherwise too close to tell if one is within that margin. Signs are counted likewise. A percentage is null where the mean size is within the margin. Agreement between methods doesn't show that they're right.", "quantities": [{"quantity": "the mean over a film of the standard deviation of the whole ESR pattern at charge +1, in mT", "methods_and_checks": ["Plane-wave PAW DFT in VASP 6.6.1, with the potentials In_d, Ga_d_GW, Zn, O and H, at 450 eV, in a periodic amorphous cell of about 72 metal atoms, made self-consistent at the one k-point (¼, ¼, ¼). Each run begins with a rough one in PBEsol, which in a charged cell gives a BRMIX warning, as it starts from neutral atoms. Every run is a single point at a structure that r²SCAN relaxed in our DFT code, in a cell that a learned potential had quenched. A defect's structure is a minimum from a search about one site. It needn't be the lowest there, nor its charge the stable one. The cell has one defect for about 100 O, and a uniform background cancels any charge. Its O are matched to the perfect film's by the least movement, which also names any vacant site, and a distance from the defect is from the nearest of that site and its H. r²SCAN and LAK are meta-GGAs, and HSE06 is a screened hybrid. A hyperfine coupling, as ESR or ENDOR sees it, is between the cell's one unpaired electron and a nucleus, with the atoms at rest, scalar relativity and no spin–orbit coupling. It has an isotropic (Fermi contact) part and a dipolar one, and its principal values include both. The core's polarisation is included for O, and left out for the metals. The nuclear g-factors are 5.586 for ¹H, −0.758 for ¹⁷O, 1.231 for ¹¹⁵In, 1.344 for ⁶⁹Ga and 0.350 for ⁶⁷Zn, from PySCF's table. An atom's spin is that within its own sphere, so the atoms' spins add up to less than one, and H's small sphere holds only about 37% of a neutral H atom's. The spread is the share of the atoms over which the spin lies, by the participation ratio of their spins' sizes. The pattern's standard deviation is that in field of all the ESR lines together, resolved splittings included, from the couplings of all the cell's In, Ga and H, taken as those isotopes, over all directions, at a g of 2 and in a much greater field. It isn't one line's width, and where one nucleus gives most of it, ESR may see separate lines. In, Ga and Zn count as bonded to O within 2.65, 2.35 and 2.5 Å, and to H within 2.45, 2.2 and 2.25, and H to O within 1.3. Such a form is almost never the stable one, and many sites have none. Of about 2,100, 99% lay over the mean of the two neighbouring charges in HSE06, and a neutral H atom by 1.7 to 3.2 eV. In eight small radicals in r²SCAN, each element's largest principal values were on average within 3% of those of PySCF with all electrons. In another, whose spin lies in a p orbital of O, r²SCAN's isotropic part there was 50% too large, and HSE06's 4%. At a Zn with spin in its d shell, the core's term that is left out can exceed the isotropic coupling. In six defects' cells in r²SCAN, four k-points moved the largest isotropic coupling by at most 3%, though in three the gap closed, so a larger cell, which wasn't tried, might not hold the electron so. LAK's and HSE06's values are at r²SCAN's structure, and would differ at their own. No second code has repeated a film. Against the largest principal values at ten nuclei, of interstitial Zn in ZnSe, H in CaF₂, muonium in MgO and the radicals ZnH, GaO and InO, HSE06's median miss was 5%, with eight within 30%, which passes our bars of 15% and three quarters. r²SCAN's was 5%, and LAK's 6%. But the only Ga and In among them, in GaO and InO, were 46 and 68% too small in HSE06, 30 and 44% in r²SCAN, and 10 and 12% in LAK. We found no measured coupling of a vacancy, or in a film. Sites with no such form, which can be most of them, give no value. Two sites that lead to one form count once, and a quantity is over those that have it in all its methods. The methods share their atoms, so they can agree on a difference that is only the sample's scatter."], "members": [{"member": "In:Ga:Zn = 0:1:0, cooled at 10 K/ps", "note": "Over 36 values, with a standard error of about 6.7. In 7, the form lies over another that a wider search found at its site. In 1, the form is shallow in r²SCAN, and may ionise in a larger cell. In 2, the form relaxes to another structure in HSE06.", "r²SCAN": 108.9, "LAK": 111.6, "HSE06": 110.8}, {"member": "In:Ga:Zn = 0:5:1, cooled at 10 K/ps", "note": "Over 32 values, with a standard error of about 6.5. In 3, the form is shallow in r²SCAN, and may ionise in a larger cell. In 1, the form relaxes to another structure in HSE06.", "r²SCAN": 96.4, "LAK": 99.1, "HSE06": 98.8}, {"member": "In:Ga:Zn = 0:2:1, cooled at 10 K/ps", "note": "Over 33 values, with a standard error of about 5.4. In 2, the form lies over another that a wider search found at its site. In 2, the form is shallow in r²SCAN, and may ionise in a larger cell.", "r²SCAN": 80.8, "LAK": 82.5, "HSE06": 83.1}, {"member": "In:Ga:Zn = 0:1:1, cooled at 10 K/ps", "note": "Over 37 values, with a standard error of about 7.2. In 6, the form lies over another that a wider search found at its site. In 2, the form is shallow in r²SCAN, and may ionise in a larger cell. In 1, the form relaxes to another structure in HSE06.", "r²SCAN": 66.0, "LAK": 67.5, "HSE06": 68.1}, {"member": "In:Ga:Zn = 0:1:2, cooled at 30 K/ps", "note": "Over 29 values, with a standard error of about 6.9. In 5, the form is shallow in r²SCAN, and may ionise in a larger cell. In 3, the form lies over another that a wider search found at its site. In 1, the form relaxes to another structure in HSE06.", "r²SCAN": 51.4, "LAK": 53.2, "HSE06": 53.6}, {"member": "In:Ga:Zn = 0:1:5, cooled at 30 K/ps", "note": "Over 31 values, with a standard error of about 5.6. In 5, the form is shallow in r²SCAN, and may ionise in a larger cell. In 4, the form lies over another that a wider search found at its site. In 4, the form relaxes to another structure in HSE06. In 1, the form is a separate and much higher structure.", "r²SCAN": 31.0, "LAK": 31.8, "HSE06": 32.4}], "agreement": {"margin": 10.2, "all methods": {"on_each_member's_sign": {"agree": 6, "disagree": 0}, "on_each_pair's_order": {"agree": 15, "disagree": 0}}, "LAK against r²SCAN": {"on_each_member's_sign": {"agree": 6, "disagree": 0}, "on_each_pair's_order": {"agree": 15, "disagree": 0}, "mean_difference": 1.87, "mean_absolute_difference_as_percent_of_the_mean_size": 2.6, "mean_absolute_difference_in_changes_between_members_as_percent_of_their_mean_size": 2.4}, "HSE06 against r²SCAN": {"on_each_member's_sign": {"agree": 6, "disagree": 0}, "on_each_pair's_order": {"agree": 15, "disagree": 0}, "mean_difference": 2.05, "mean_absolute_difference_as_percent_of_the_mean_size": 2.8, "mean_absolute_difference_in_changes_between_members_as_percent_of_their_mean_size": 1.2}}}, {"quantity": "the mean over a film of ⁶⁹Ga's isotropic coupling at the metal with the most spin at charge +1, in MHz", "methods_and_checks": ["Plane-wave PAW DFT in VASP 6.6.1, with the potentials In_d, Ga_d_GW, Zn, O and H, at 450 eV, in a periodic amorphous cell of about 72 metal atoms, made self-consistent at the one k-point (¼, ¼, ¼). Each run begins with a rough one in PBEsol, which in a charged cell gives a BRMIX warning, as it starts from neutral atoms. Every run is a single point at a structure that r²SCAN relaxed in our DFT code, in a cell that a learned potential had quenched. A defect's structure is a minimum from a search about one site. It needn't be the lowest there, nor its charge the stable one. The cell has one defect for about 100 O, and a uniform background cancels any charge. Its O are matched to the perfect film's by the least movement, which also names any vacant site, and a distance from the defect is from the nearest of that site and its H. r²SCAN and LAK are meta-GGAs, and HSE06 is a screened hybrid. A hyperfine coupling, as ESR or ENDOR sees it, is between the cell's one unpaired electron and a nucleus, with the atoms at rest, scalar relativity and no spin–orbit coupling. It has an isotropic (Fermi contact) part and a dipolar one, and its principal values include both. The core's polarisation is included for O, and left out for the metals. The nuclear g-factors are 5.586 for ¹H, −0.758 for ¹⁷O, 1.231 for ¹¹⁵In, 1.344 for ⁶⁹Ga and 0.350 for ⁶⁷Zn, from PySCF's table. An atom's spin is that within its own sphere, so the atoms' spins add up to less than one, and H's small sphere holds only about 37% of a neutral H atom's. The spread is the share of the atoms over which the spin lies, by the participation ratio of their spins' sizes. The pattern's standard deviation is that in field of all the ESR lines together, resolved splittings included, from the couplings of all the cell's In, Ga and H, taken as those isotopes, over all directions, at a g of 2 and in a much greater field. It isn't one line's width, and where one nucleus gives most of it, ESR may see separate lines. In, Ga and Zn count as bonded to O within 2.65, 2.35 and 2.5 Å, and to H within 2.45, 2.2 and 2.25, and H to O within 1.3. Such a form is almost never the stable one, and many sites have none. Of about 2,100, 99% lay over the mean of the two neighbouring charges in HSE06, and a neutral H atom by 1.7 to 3.2 eV. In eight small radicals in r²SCAN, each element's largest principal values were on average within 3% of those of PySCF with all electrons. In another, whose spin lies in a p orbital of O, r²SCAN's isotropic part there was 50% too large, and HSE06's 4%. At a Zn with spin in its d shell, the core's term that is left out can exceed the isotropic coupling. In six defects' cells in r²SCAN, four k-points moved the largest isotropic coupling by at most 3%, though in three the gap closed, so a larger cell, which wasn't tried, might not hold the electron so. LAK's and HSE06's values are at r²SCAN's structure, and would differ at their own. No second code has repeated a film. Against the largest principal values at ten nuclei, of interstitial Zn in ZnSe, H in CaF₂, muonium in MgO and the radicals ZnH, GaO and InO, HSE06's median miss was 5%, with eight within 30%, which passes our bars of 15% and three quarters. r²SCAN's was 5%, and LAK's 6%. But the only Ga and In among them, in GaO and InO, were 46 and 68% too small in HSE06, 30 and 44% in r²SCAN, and 10 and 12% in LAK. We found no measured coupling of a vacancy, or in a film. Sites with no such form, which can be most of them, give no value. Two sites that lead to one form count once, and a quantity is over those that have it in all its methods. The methods share their atoms, so they can agree on a difference that is only the sample's scatter."], "members": [{"member": "In:Ga:Zn = 0:1:0, cooled at 10 K/ps", "note": "Over 36 values, with a standard error of about 179. In 7, the form lies over another that a wider search found at its site. In 1, the form is shallow in r²SCAN, and may ionise in a larger cell. In 2, the form relaxes to another structure in HSE06.", "r²SCAN": 2653.0, "LAK": 2725.0, "HSE06": 2703.0}, {"member": "In:Ga:Zn = 0:5:1, cooled at 10 K/ps", "note": "Over 32 values, with a standard error of about 178. In 3, the form is shallow in r²SCAN, and may ionise in a larger cell. In 1, the form relaxes to another structure in HSE06.", "r²SCAN": 2329.0, "LAK": 2402.0, "HSE06": 2392.0}, {"member": "In:Ga:Zn = 0:2:1, cooled at 10 K/ps", "note": "Over 31 values, with a standard error of about 134. In 2, the form lies over another that a wider search found at its site. In 2, the form is shallow in r²SCAN, and may ionise in a larger cell.", "r²SCAN": 2042.0, "LAK": 2093.0, "HSE06": 2102.0}, {"member": "In:Ga:Zn = 0:1:1, cooled at 10 K/ps", "note": "Over 28 values, with a standard error of about 171. In 4, the form lies over another that a wider search found at its site. In 1, the form is shallow in r²SCAN, and may ionise in a larger cell. In 1, the form relaxes to another structure in HSE06.", "r²SCAN": 2038.0, "LAK": 2094.0, "HSE06": 2104.0}, {"member": "In:Ga:Zn = 0:1:2, cooled at 30 K/ps", "note": "Over 21 values, with a standard error of about 148. In 4, the form is shallow in r²SCAN, and may ionise in a larger cell. In 2, the form lies over another that a wider search found at its site.", "r²SCAN": 1699.0, "LAK": 1766.0, "HSE06": 1775.0}, {"member": "In:Ga:Zn = 0:1:5, cooled at 30 K/ps", "note": "Over 17 values, with a standard error of about 130. In 3, the form lies over another that a wider search found at its site. In 4, the form relaxes to another structure in HSE06. In 1, the form is a separate and much higher structure.", "r²SCAN": 1341.0, "LAK": 1385.0, "HSE06": 1408.0}], "agreement": {"margin": 253.0, "all methods": {"on_each_member's_sign": {"agree": 6, "disagree": 0}, "on_each_pair's_order": {"agree": 14, "disagree": 0, "too_close_to_tell": 1}}, "LAK against r²SCAN": {"on_each_member's_sign": {"agree": 6, "disagree": 0}, "on_each_pair's_order": {"agree": 14, "disagree": 0, "too_close_to_tell": 1}, "mean_difference": 60.5, "mean_absolute_difference_as_percent_of_the_mean_size": 3.0, "mean_absolute_difference_in_changes_between_members_as_percent_of_their_mean_size": 2.6}, "HSE06 against r²SCAN": {"on_each_member's_sign": {"agree": 6, "disagree": 0}, "on_each_pair's_order": {"agree": 14, "disagree": 0, "too_close_to_tell": 1}, "mean_difference": 63.7, "mean_absolute_difference_as_percent_of_the_mean_size": 3.2, "mean_absolute_difference_in_changes_between_members_as_percent_of_their_mean_size": 1.8}}}, {"quantity": "the mean over a film of ⁶⁷Zn's isotropic coupling at the metal with the most spin at charge +1, in MHz", "methods_and_checks": ["Plane-wave PAW DFT in VASP 6.6.1, with the potentials In_d, Ga_d_GW, Zn, O and H, at 450 eV, in a periodic amorphous cell of about 72 metal atoms, made self-consistent at the one k-point (¼, ¼, ¼). Each run begins with a rough one in PBEsol, which in a charged cell gives a BRMIX warning, as it starts from neutral atoms. Every run is a single point at a structure that r²SCAN relaxed in our DFT code, in a cell that a learned potential had quenched. A defect's structure is a minimum from a search about one site. It needn't be the lowest there, nor its charge the stable one. The cell has one defect for about 100 O, and a uniform background cancels any charge. Its O are matched to the perfect film's by the least movement, which also names any vacant site, and a distance from the defect is from the nearest of that site and its H. r²SCAN and LAK are meta-GGAs, and HSE06 is a screened hybrid. A hyperfine coupling, as ESR or ENDOR sees it, is between the cell's one unpaired electron and a nucleus, with the atoms at rest, scalar relativity and no spin–orbit coupling. It has an isotropic (Fermi contact) part and a dipolar one, and its principal values include both. The core's polarisation is included for O, and left out for the metals. The nuclear g-factors are 5.586 for ¹H, −0.758 for ¹⁷O, 1.231 for ¹¹⁵In, 1.344 for ⁶⁹Ga and 0.350 for ⁶⁷Zn, from PySCF's table. An atom's spin is that within its own sphere, so the atoms' spins add up to less than one, and H's small sphere holds only about 37% of a neutral H atom's. The spread is the share of the atoms over which the spin lies, by the participation ratio of their spins' sizes. The pattern's standard deviation is that in field of all the ESR lines together, resolved splittings included, from the couplings of all the cell's In, Ga and H, taken as those isotopes, over all directions, at a g of 2 and in a much greater field. It isn't one line's width, and where one nucleus gives most of it, ESR may see separate lines. In, Ga and Zn count as bonded to O within 2.65, 2.35 and 2.5 Å, and to H within 2.45, 2.2 and 2.25, and H to O within 1.3. Such a form is almost never the stable one, and many sites have none. Of about 2,100, 99% lay over the mean of the two neighbouring charges in HSE06, and a neutral H atom by 1.7 to 3.2 eV. In eight small radicals in r²SCAN, each element's largest principal values were on average within 3% of those of PySCF with all electrons. In another, whose spin lies in a p orbital of O, r²SCAN's isotropic part there was 50% too large, and HSE06's 4%. At a Zn with spin in its d shell, the core's term that is left out can exceed the isotropic coupling. In six defects' cells in r²SCAN, four k-points moved the largest isotropic coupling by at most 3%, though in three the gap closed, so a larger cell, which wasn't tried, might not hold the electron so. LAK's and HSE06's values are at r²SCAN's structure, and would differ at their own. No second code has repeated a film. Against the largest principal values at ten nuclei, of interstitial Zn in ZnSe, H in CaF₂, muonium in MgO and the radicals ZnH, GaO and InO, HSE06's median miss was 5%, with eight within 30%, which passes our bars of 15% and three quarters. r²SCAN's was 5%, and LAK's 6%. But the only Ga and In among them, in GaO and InO, were 46 and 68% too small in HSE06, 30 and 44% in r²SCAN, and 10 and 12% in LAK. We found no measured coupling of a vacancy, or in a film. Sites with no such form, which can be most of them, give no value. Two sites that lead to one form count once, and a quantity is over those that have it in all its methods. The methods share their atoms, so they can agree on a difference that is only the sample's scatter."], "members": [{"member": "In:Ga:Zn = 0:1:1, cooled at 10 K/ps", "note": "Over 9 values, with a standard error of about 45. In 1, the form is shallow in r²SCAN, and may ionise in a larger cell. In 2, the form lies over another that a wider search found at its site.", "r²SCAN": 357.0, "LAK": 355.0, "HSE06": 364.0}, {"member": "In:Ga:Zn = 0:1:2, cooled at 30 K/ps", "note": "Over 8 values, with a standard error of about 40. In 1, the form relaxes to another structure in HSE06. In 1, the form lies over another that a wider search found at its site. In 1, the form is shallow in r²SCAN, and may ionise in a larger cell.", "r²SCAN": 298.0, "LAK": 298.0, "HSE06": 311.0}, {"member": "In:Ga:Zn = 0:1:5, cooled at 30 K/ps", "note": "Over 14 values, with a standard error of about 30. In 5, the form is shallow in r²SCAN, and may ionise in a larger cell. In 1, the form lies over another that a wider search found at its site.", "r²SCAN": 284.0, "LAK": 287.0, "HSE06": 303.0}], "agreement": {"margin": 64.0, "all methods": {"on_each_member's_sign": {"agree": 3, "disagree": 0}, "on_each_pair's_order": {"agree": 0, "disagree": 0, "too_close_to_tell": 3}}, "LAK against r²SCAN": {"on_each_member's_sign": {"agree": 3, "disagree": 0}, "on_each_pair's_order": {"agree": 1, "disagree": 0, "too_close_to_tell": 2}, "mean_difference": 0.333, "mean_absolute_difference_as_percent_of_the_mean_size": 0.5, "mean_absolute_difference_in_changes_between_members_as_percent_of_their_mean_size": null}, "HSE06 against r²SCAN": {"on_each_member's_sign": {"agree": 3, "disagree": 0}, "on_each_pair's_order": {"agree": 0, "disagree": 0, "too_close_to_tell": 3}, "mean_difference": 13.0, "mean_absolute_difference_as_percent_of_the_mean_size": 4.2, "mean_absolute_difference_in_changes_between_members_as_percent_of_their_mean_size": null}}}]}